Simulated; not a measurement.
{"formula": "Tl2HgSn3Br8", "space_group": "R3m", "property": "Bader charges", "method": {"name": "r²SCAN+rVV10, with Bader's analysis of the density", "program": "our DFT code", "known_error": "In our tests on over 100 crystals, our DFT code's and VASP's mean charges of an element differed by 0.01 e in the median, and by about 0.3 e at most, in perchlorates, where our DFT code's match a calculation with all the electrons."}, "notes": ["Sites are numbered by element in the order of the structure's list, and are given only where an element's atoms differ by 0.05 e or more.", "A Bader charge is not an oxidation state: in a salt it's usually smaller, and in an alloy it also counts how the atoms share the space.", "Our own script averages the atoms' charges, and gives any maximum of the density on a bond between two like atoms of a non-metal or metalloid to those atoms.", "The values leave out spin–orbit coupling.", "The remaining notes are on the crystal's structure and ground state.", "Without spin–orbit coupling, the gap in r²SCAN+rVV10 of a halide of Tl or Pb is typically about 10% too narrow.", "With spin–orbit coupling a gap in r²SCAN+rVV10 is usually too narrow, so it needn't be nearer the real one than the gap without."], "values": {"mean_charges_e": {"Tl": 0.7, "Hg": 0.0, "Sn": 1.18, "Br": -0.62}, "charges_of_unlike_sites_e": {"Br1": -0.63, "Br2": -0.59, "Br3": -0.64, "Br4": -0.6}, "mean_basin_volumes_Å3": {"Tl": 38.3, "Hg": 49.1, "Sn": 23.8, "Br": 40.4}}, "structure": {"cell": {"a": 8.393, "c": 26.849}, "sites": [["Tl", "3a", 0, 0, 0], ["Tl", "3a", 0, 0, 0.3495], ["Hg", "3a", 0, 0, 0.6374], ["Sn", "9b", 0.1661, 0.8339, 0.8239], ["Br", "3a", 0, 0, 0.2261], ["Br", "3a", 0, 0, 0.7623], ["Br", "9b", 0.1612, 0.8388, 0.0819], ["Br", "9b", 0.1739, 0.8261, 0.5499]], "relaxed_in": "r²SCAN+rVV10", "starting_structure": "a calculated one from the Alexandria database"}, "ground_state": {"method": "r²SCAN+rVV10", "program": "our DFT code", "energy_above_hull_meV_per_atom": 138, "magnetic_order": "none"}, "notes_on_the_results": {"notes": ["The basins leave out 5% of the cell, where the density is under 0.001 electrons per bohr³."]}, "run_times": {"this_property": ["Our DFT code, r²SCAN+rVV10 single point with Bader charges (14 atoms, 108 k-points): 25 s on 16 vCPUs (Intel Xeon)."]}}